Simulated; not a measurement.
{"formula": "Sr2FeRh2", "space_group": "C2/c", "property": "orbital make-up of the electronic states", "method": {"name": "r²SCAN, with Löwdin's projections of the states", "program": "our DFT code", "known_error": "In our tests on 61 crystals, our DFT code and VASP agreed within 0.05 eV on a centre and 1 point on a share nine times in ten, but another choice of orbitals often changes a share by 10 to 60% of itself, and typically moves a centre by 0.1 eV, or by 0.3 for an early metal's d and 0.7 for a metal's p."}, "notes": ["Our DFT code projects the states on free atoms' orbitals, made orthogonal by Löwdin's method, and our own script averages over energy, so counts and shares are approximate.", "A shell's centre is the mean energy of the middle 80% of its filled states, over all its element's atoms, and its marks are the means around their 10% and 90% points. Its count includes its share of the bonds, so a formally empty shell has one too.", "Energies are from the Fermi level, and states are counted down to −12 eV. A shell may have gaps between its marks, so its centre is a mean and needn't be a level. Weight in a distant band can pull a mark far out, and the centre too.", "Densities of states are of both spins, and are converged to about 5%, except beside narrow peaks and in dips. Those at the Fermi level are averaged over about 0.1 eV, so beside a steep edge they take in its tail.", "The rest of the states lies in shells that aren't named, such as most elements' outer s, or in no orbital, as between the atoms. Most metals' empty p shells aren't projected on, so their neighbours' counts and shares take in part of that weight.", "The empty d shell of Sr is projected on for the shares, and not for the counts.", "The d shell of Sr is wide enough to take in part of the neighbours' states, so its weight at the Fermi level can be too high.", "The remaining notes are on the crystal's structure and ground state.", "r²SCAN puts the magnetic metals Cr, Fe and Co too low in energy beside many of their compounds, so one that has been made can seem unstable, most of all where that element is among its competing phases.", "r²SCAN can give a metal moments that are too large, or that the real one lacks, and can choose the wrong order."], "caution": "The crystal's structure or ground state is in some doubt; see the notes after the results.", "structure": {"cell": {"a": 10.143, "b": 6.059, "c": 7.604, "beta": 101.57}, "sites": [["Sr", "8f", 0.1498, 0.1254, 0.1451], ["Fe", "4e", 0, 0.5737, 0.25], ["Rh", "8f", 0.1272, 0.3627, 0.5053]], "relaxed_in": "r²SCAN", "starting_structure": "a calculated one from the Alexandria database"}, "values": {"filled_shells": {"Fe 3d": {"electrons_per_atom": 6.4, "centre_eV": -3.68, "lower_mark_eV": -4.6, "upper_mark_eV": -1.2}, "Rh 4d": {"electrons_per_atom": 8.8, "centre_eV": -2.12, "lower_mark_eV": -3.5, "upper_mark_eV": -1.1}}, "states_at_the_fermi_level_per_eV_per_atom": 0.46, "mean_states_per_eV_per_atom_in_ranges_from_the_fermi_level": {"−1.5 to 0 eV": 0.76, "−0.3 to 0 eV": 0.43, "0 to 0.3 eV": 0.57, "0 to 1.5 eV": 0.85}, "shares_at_the_fermi_level_percent": {"Fe 3d": 27, "Sr 4d": 25, "Rh 4d": 21, "the rest": 27}, "states_at_the_fermi_level_per_eV_per_atom_of_its_element": {"Sr 4d": 0.28, "Fe 3d": 0.61, "Rh 4d": 0.24}}, "ground_state": {"method": "r²SCAN", "program": "our DFT code", "energy_above_hull_meV_per_atom": 57, "magnetic_order": "antiferromagnetic"}, "notes_on_the_results": {"notes": ["Within 1.5 eV of the Fermi level the density of states, per eV and atom and averaged over about 0.1 eV, is highest (1.64) at the lower end of that range. Within 1.5 eV of the Fermi level it is lowest (0.42) at −0.10 eV.", "The remaining notes are on the crystal's structure and ground state.", "In its magnetic order, a distortion strains the crystal by up to 0.5% and shifts atoms by up to 0.03 Å, which is averaged out in the structure that is given."]}, "run_times": {"this_property": ["Our DFT code, r²SCAN single point with density of states, 2 runs (20 atoms, 147 k-points, 845-point k-mesh for the density of states, spin-polarised): 4.9 to 5.7 min each on 16 vCPUs (AMD EPYC).", "Of these, the runs added for the analysis of the shells (methods run: r²SCAN) used 91 vCPU-minutes.", "Of these, the runs added for the analysis of the Fermi level (methods run: r²SCAN) used 79 vCPU-minutes.", "A calculation may also rest on runs that weren't added for it."]}}